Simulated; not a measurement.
{"formula": "K3SiTe3", "space_group": "C2/m", "property": "electronic permittivity and Born charges", "method": {"name": "HSE06 perturbation theory, with the ions held, on the structure from r²SCAN+rVV10", "program": "dft", "known_error": "In our tests of HSE06 on 19 crystals without moments, the electronic permittivity was typically 2% from the measured one, and at worst 35% too low."}, "notes": ["The indices and the reflectance, at normal incidence, hold well below the gap and above the vibrations, and the polarisability is by Clausius and Mossotti's relation. A single permittivity is a mean over directions, and the single index and the reflectance follow from the mean electronic permittivity. The principal indices are listed lowest first, and the birefringence is their spread.", "Tensors have x along a and y in the plane of a and b, and a Born tensor is that of the atom at its site's listed position, with a row for each direction of the field. An element's sites are numbered in the structure's order.", "The structure's stability wasn't tested in HSE06.", "The values leave out spin–orbit coupling.", "The remaining notes are on the crystal's structure and ground state.", "The gap in r²SCAN+rVV10 is typically 20 to 30% too narrow, by our tests."], "caution": "Some of these results are doubtful; see the notes after them.", "structure": {"cell": {"a": 9.602, "b": 13.567, "c": 8.82, "beta": 116.99}, "sites": [["K", "4e", 0.25, 0.25, 0], ["K", "4h", 0, 0.1579, 0.5], ["K", "4i", 0.2923, 0, 0.3249], ["Si", "4i", 0.3921, 0, 0.8605], ["Te", "4i", 0.1361, 0, 0.8783], ["Te", "8j", 0.0977, 0.3483, 0.2983]], "relaxed_in": "r²SCAN+rVV10", "starting_structure": "a measured one from the Crystallography Open Database"}, "values": {"electronic_permittivity": 4.46, "refractive_index": 2.11, "principal_refractive_indices": [2.069, 2.112, 2.156], "birefringence": 0.087, "reflectance_below_the_gap": 0.128, "electronic_polarisability_Å3_per_formula_unit": 32.7, "electronic_permittivity_tensor": [[4.56, 0, -0.16], [0, 4.46, 0], [-0.16, 0, 4.37]], "born_charges_e": [{"site": "K1", "mean": 1.09, "tensor": [[1.05, -0.36, 0.02], [-0.43, 1.34, 0.02], [-0.03, 0.13, 0.88]]}, {"site": "K2", "mean": 1.22, "tensor": [[1.05, 0, 0.17], [0, 1.3, 0], [0.07, 0, 1.3]]}, {"site": "K3", "mean": 1.21, "tensor": [[1.41, 0, -0.11], [0, 0.86, 0], [-0.11, 0, 1.35]]}, {"site": "Si", "mean": 1.64, "tensor": [[1.79, 0, -0.19], [0, 1.9, 0], [-0.35, 0, 1.24]]}, {"site": "Te1", "mean": -1.68, "tensor": [[-2.35, 0, -0.31], [0, -1.32, 0], [-0.12, 0, -1.38]]}, {"site": "Te2", "mean": -1.74, "tensor": [[-1.47, -0.36, 0.21], [-0.31, -2.04, 0.53], [0.27, 0.56, -1.69]]}]}, "ground_state": {"method": "r²SCAN+rVV10", "program": "dft", "energy_above_hull_meV_per_atom": 0, "magnetic_order": "none"}, "notes_on_the_results": {"notes": ["Those differ slightly, which adds to the error of any difference between the runs, and can by itself fail a check.", "The field's k-mesh was a little too coarse. So HSE06's response is corrected by two thirds of the change that r²SCAN shows from that mesh to a converged one, since HSE06's electronic permittivity changed by about that share in our tests. Uncorrected, the mean electronic permittivity is 4.37."]}, "run_times": {"this_property": ["HSE06 single point (14 atoms, 12 k-points): 19 s on 16 vCPUs (AMD EPYC).", "HSE06 DFPT permittivity and Born charges with their ground state (14 atoms, 12 k-points): 12 min on 32 vCPUs (AMD EPYC).", "r²SCAN DFPT permittivity and Born charges with their ground state (14 atoms, 12 k-points): 83 s on 16 vCPUs (AMD EPYC).", "r²SCAN DFPT permittivity and Born charges with their ground state (14 atoms, 36 k-points, further k-points of its own for the field's response): 5 s on one H100 GPU.", "Together these used 6.9 vCPU-hours and 5 s of an H100."]}}